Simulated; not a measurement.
{"formula": "Zr3TaV8", "space_group": "R3m", "property": "magnetic moments under pressure", "method": {"name": "r²SCAN, from cells of slightly less and more volume with the shape and atoms relaxed, at 0 K", "program": "dft", "known_error": "In our tests of r²SCAN on three strongly magnetic metals, the net moment's fall with pressure was within 12% of the measured one in two of them, but three times too small in YFe₂, and in 29 crystals whose d ln m/d ln V was 1 or more, another meta-GGA found no magnetic order in half, and typically differed by a factor of two in the rest."}, "notes": ["The values leave out spin–orbit coupling.", "The remaining notes are on the crystal's structure and ground state.", "r²SCAN can give a metal moments that are too large, or that the real one lacks, and can choose the wrong order."], "caution": "Some of these results are doubtful; see the notes after them.", "structure": {"cell": {"a": 5.177, "c": 25.469}, "sites": [["Zr", "3a", 0, 0, 0], ["Zr", "3a", 0, 0, 0.1253], ["Zr", "3a", 0, 0, 0.5034], ["Ta", "3a", 0, 0, 0.6263], ["V", "3a", 0, 0, 0.3137], ["V", "3a", 0, 0, 0.8144], ["V", "9b", 0.1649, 0.8351, 0.9], ["V", "9b", 0.1693, 0.8307, 0.3938]], "relaxed_in": "r²SCAN", "starting_structure": "a calculated one from the Alexandria database"}, "values": {"log_moment_slope_with_log_volume": 7.52, "hydrostatic_bulk_modulus_GPa": 108}, "ground_state": {"method": "r²SCAN", "program": "dft", "energy_above_hull_meV_per_atom": 73, "magnetic_order": "ferrimagnetic", "kind_of_order_is_decided_in_this_method": false}, "notes_on_the_results": {"notes": ["With 2% less and more volume (steps of 0.02 in ln V), and the shape and atoms relaxed, in the same magnetic order, the pressure changes by +2.10 and −2.22 GPa, which is a bulk modulus of 108 GPa. Each 1% of volume changes a by 0.34% and c by 0.32%.", "The integral of the spin density's size, which is 0.74 μB per atom, changes by −17.99% when squeezed and by +12.10% when stretched, so d ln m/d ln V is 7.52. The net moment changes by −0.596 and +0.212 μB per formula unit.", "Its elastic constants didn't settle whether the structure is mechanically stable, and these results are for it with its symmetry kept.", "The remaining notes are on the crystal's structure and ground state.", "The magnetic order is undecided, since the lowest states are too close to rank with confidence."]}, "run_times": {"this_property": ["r²SCAN relaxation in a fixed cell, 5 runs (12 atoms, 500 k-points, spin-polarised): from 46 s to 3.2 min (both of those: 4 steps) on 16 vCPUs, summing to 6.5 min."]}}